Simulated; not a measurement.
{"formula": "Cs2RbBAs2", "space_group": "C2/c", "property": "electric field gradients and quadrupole couplings", "method": {"name": "r²SCAN+rVV10", "program": "dft", "known_error": "In our tests on 74 crystals, 83 quadrupole couplings of various elements lay typically 10% from the measured ones, and within 25% four times in five, though small ones can be far off."}, "notes": ["The gradients are for atoms at rest. Vzz is the tensor's principal value of largest size. A coupling is the size of eQVzz/h, for the isotope's tabulated quadrupole moment Q (Stone, IAEA, INDC(NDS)-0833, 2021).", "The remaining notes are on the crystal's structure and ground state.", "The gap in r²SCAN+rVV10 is typically 20 to 30% too narrow, by our tests."], "values": {"sites": {"Cs": {"Vzz_1e21_V_per_m2": 6.52, "asymmetry": 0.56, "isotope": "133Cs", "quadrupole_coupling_size_MHz": 0.541, "highest_NQR_line_MHz": 0.112}, "Rb": {"Vzz_1e21_V_per_m2": -2.12, "asymmetry": 0.64, "isotope": "87Rb", "quadrupole_coupling_size_MHz": 6.85, "highest_NQR_line_MHz": 3.65}, "B": {"Vzz_1e21_V_per_m2": -2.59, "asymmetry": 0.02, "isotope": "11B", "quadrupole_coupling_size_MHz": 2.54, "highest_NQR_line_MHz": 1.27}, "As": {"Vzz_1e21_V_per_m2": -3.18, "asymmetry": 0.73, "Vzz_axis": "at 24° to its shortest bond (to B)", "isotope": "75As", "quadrupole_coupling_size_MHz": 23.9, "highest_NQR_line_MHz": 13.0}}}, "structure": {"cell": {"a": 9.725, "b": 9.861, "c": 9.864, "beta": 110.8}, "sites": [["Cs", "8f", 0.1985, 0.052, 0.4824], ["Rb", "4e", 0, 0.648, 0.25], ["B", "4e", 0, 0.2921, 0.25], ["As", "8f", 0.1249, 0.2888, 0.1433]], "relaxed_in": "r²SCAN+rVV10", "starting_structure": "a calculated one, made by putting other elements into a structure from the Materials Project or the Crystallography Open Database and relaxing it with the learned potential PET-OMat"}, "ground_state": {"method": "r²SCAN+rVV10", "program": "dft", "energy_above_hull_meV_per_atom": 9, "magnetic_order": "none"}, "notes_on_the_results": {"notes": ["By Löwdin's projections, As's p orbital along the axis of Vzz holds 1.19 electrons, and the two across it 1.32 each on average. These counts move charge from anions to cations, so they compare only between sites with like neighbours, and to about 0.03 electron. In our tests an imbalance of under 0.2 electron followed the gradient poorly."]}, "run_times": {"this_property": ["r²SCAN+rVV10 single point with electric field gradients (12 atoms, 96 k-points): 6 s on 16 vCPUs (AMD EPYC).", "r²SCAN+rVV10 single point (12 atoms, 96 k-points): 7 s on 16 vCPUs (AMD EPYC).", "Together these used 3.5 vCPU-minutes."]}}